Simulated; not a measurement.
{"formula": "Ba2Cd(OH)6", "space_group": "P2_1/c", "property": "spin–orbit splittings at the band edges", "method": {"name": "r²SCAN with spin–orbit coupling", "program": "dft", "known_error": "In our tests on 11 semiconductors with no atom heavier than tellurium, r²SCAN's split-off energies were typically 5% under the measured ones (in Carrier and Wei, arXiv:cond-mat/0403409), while its gaps are usually too narrow, and its spin splittings have had only one test against measurement (Sakano et al., arXiv:1205.3005)."}, "notes": ["The bands, and so the gap, were made self-consistent with spin–orbit coupling, with no atom moved.", "The crystal has an inversion, which with time reversal keeps every level twofold, so no band's spins are split.", "The remaining notes are on the crystal's structure and ground state.", "The gap in r²SCAN is typically 20 to 30% too narrow, by our tests."], "structure": {"cell": {"a": 6.046, "b": 6.554, "c": 10.498, "beta": 124.63}, "sites": [["Ba", "4e", 0.274, 0.0668, 0.7457], ["Cd", "2a", 0, 0, 0], ["O", "4e", 0.164, 0.0295, 0.2573], ["O", "4e", 0.2252, 0.7088, 0.0415], ["O", "4e", 0.3809, 0.2154, 0.0513], ["H", "4e", 0.2947, 0.1787, 0.4731], ["H", "4e", 0.3076, 0.5681, 0.8178], ["H", "4e", 0.3162, 0.7105, 0.9898]], "relaxed_in": "r²SCAN", "starting_structure": "a guess, made by putting other elements into another crystal's structure, and relaxing or resizing it with learned potentials"}, "values": {"r²SCAN_gap_without_the_coupling_eV": 3.84, "r²SCAN_gap_with_the_coupling_eV": 3.84, "valence_top_at": "Γ", "conduction_bottom_at": "Γ", "valence_spin_splitting_meV": 0, "valence_spin_splitting_coefficient_α_eV_Å": 0, "conduction_spin_splitting_meV": 0, "conduction_spin_splitting_coefficient_α_eV_Å": 0}, "ground_state": {"method": "r²SCAN", "program": "dft", "energy_above_hull_meV_per_atom": 0, "magnetic_order": "none"}, "notes_on_the_results": {"notes": ["Without the coupling, neither edge is a threefold level that lies clear of the other bands, so no split-off energy is given."]}, "run_times": {"this_property": ["r²SCAN+SOC single point with band energies (30 atoms, 36 k-points, with a search for the band edges over many further k-points): 20 s on 16 vCPUs (AMD EPYC)."]}}